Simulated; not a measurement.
{"formula": "YHg2", "space_group": "P6/mmm", "property": "surface energy and work function", "of": {"face": "(1 0 -1 1)", "termination": "Hg, with Y at 0.45 Å beneath it as cut"}, "method": {"name": "r²SCAN on a slab", "program": "dft", "known_error": "In our r²SCAN tests on four faces of Fe and Ni, work functions were 0.25 to 1.0 eV too low, and Fe's mean surface energy matched measurement; other magnets' are untested."}, "notes": ["The slab was started in the crystal's magnetic order, and no other was tried at the face.", "The surface stress is rough: in our test on one face of a metal, it went from 0.8 to 1.9 N/m with the mesh and the thickness.", "The slab is bare and stoichiometric. A learned potential (PET-OMat) chose its cut and starting positions, from which r²SCAN relaxed it. A reconstruction may have been missed, and no other thickness was tried.", "The values leave out spin–orbit coupling."], "caution": "The crystal's structure or ground state is in some doubt; see the notes after the results.", "structure": {"cell": {"a": 4.867, "c": 3.487}, "sites": [["Y", "1a", 0, 0, 0], ["Hg", "2d", "1/3", "2/3", 0.5]], "relaxed_in": "r²SCAN", "starting_structure": "a measured one from the Crystallography Open Database", "slab": {"atoms": 12, "thickness_A": 10.7, "surface_cell": {"a": 4.87, "b": 5.99, "gamma": 66.0}}}, "values": {"surface_energy_J_per_m2": 0.84, "work_function_eV": 3.69, "tensile_surface_stress_averaged_over_directions_N_per_m": 0.8, "outer_atoms_move_out_from_slab_middle_A": {"Hg": -0.09}}, "ground_state": {"method": "r²SCAN", "program": "dft", "energy_above_hull_meV_per_atom": 8, "magnetic_order": "ferromagnetic"}, "notes_on_the_results": {"notes": ["The cut breaks 22.5 Y–Hg (3.31 Å), 11.3 Hg–Hg (2.81 to 3.49 Å) and 3.8 Y–Y (3.49 Å) bonds per nm², for the two new faces together.", "The remaining notes are on the crystal's structure and ground state.", "Learned potentials relaxed some other structures of this formula and put them higher, and DFT didn't calculate them, so one may still be lower.", "DFT often gives a metal weak moments that the real one lacks, so this one's may not be real."]}, "run_times": {"this_property": ["The learned potential PET-OMat, first guess at the structure, which DFT may not use (3 atoms): 8 s on 4 vCPUs (AMD EPYC).", "The learned potential PET-OMat, screening and relaxations of candidate slabs, 3 runs (at most 96 atoms): from 32 s (1 face) to 2.5 min (12 faces) on 16 vCPUs (AMD EPYC), summing to 3.7 min.", "r²SCAN relaxation in a fixed cell, 4 runs (spin-polarised, cell with vacuum): from 35 s (12 atoms, 64 k-points, 4 steps) to 1.7 min (12 atoms, 88 k-points, 10 steps) on 16 vCPUs (AMD EPYC), summing to 4.7 min.", "r²SCAN single point, 5 runs (spin-polarised): from 25 s (6 atoms, 1,596 k-points) to 1.8 min (24 atoms, 84 k-points, cell with vacuum) on 16 vCPUs (AMD EPYC), summing to 4.5 min.", "r²SCAN single point, 3 runs (3 atoms, spin-polarised): from 18 s (2,736 k-points) to 69 s (3,600 k-points) on 4 vCPUs (AMD EPYC), summing to 2.6 min.", "Together these used 3.6 vCPU-hours.", "These runs were for 4 cuts of its faces together."]}}